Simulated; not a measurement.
{"formula": "Bi2NiSbO8", "space_group": "Cmmm", "property": "plasma frequency and Fermi velocity", "method": {"name": "r²SCAN+U (U = 2.4 eV on Ni)", "program": "The DFT code and BoltzTraP2 26.3.1", "known_error": "In our tests on 28 metals, its plasma frequencies missed the measured ones by 13% in the median and were mostly too high, most of all in the magnets Fe and FeSn, at 1.7 and 2.6 times the measured."}, "notes": ["BoltzTraP2 interpolated the bands from 144 irreducible k-points. The sums over the Fermi surface are at 300 K, without spin–orbit coupling. The plasma frequency is Drude's, unscreened. All electrons are taken to have one mean free path λ, which isn't calculated. Correlations that make electrons heavier are left out.", "These figures depend on the U, and this method can leave a real Mott insulator metallic.", "These are the figures of the magnetic order that is given, and can change much with that order.", "The remaining notes are on the crystal's structure and ground state.", "r²SCAN+U can choose the wrong magnetic order, or give one to a crystal that really has none."], "caution": "The crystal's structure or ground state is in some doubt; see the notes after the results.", "values": {"plasma_frequency_eV": 2.35, "rms_fermi_velocity_1e5_m_per_s": 4.61, "resistivity_times_mean_free_path_1e-16_ohm_m2": 42.8, "lowest_plasma_frequency_eV": 1.38, "highest_plasma_frequency_eV": 3.24, "resistivity_times_mean_free_path_along_best_axis_1e-16_ohm_m2": 22.0, "resistivity_times_mean_free_path_along_worst_axis_1e-16_ohm_m2": 109}, "structure": {"cell": {"a": 6.798, "b": 6.8, "c": 6.63}, "sites": [["Bi", "4k", 0, 0, 0.2437], ["Ni", "2b", 0.5, 0, 0], ["Sb", "2c", 0.5, 0, 0.5], ["O", "4i", 0, 0.2038, 0], ["O", "4j", 0, 0.2045, 0.5], ["O", "8o", 0.3158, 0, 0.2648]], "relaxed_in": "r²SCAN+U (U = 2.4 eV on Ni)", "starting_structure": "a calculated one from the Alexandria database"}, "ground_state": {"method": "r²SCAN+U", "program": "dft", "energy_above_hull_meV_per_atom": 74, "magnetic_order": "antiferromagnetic", "kind_of_order_is_decided_in_this_method": false}, "notes_on_the_results": {"notes": ["The plasma frequency is 3.24 eV along a, 2.06 along c and 1.38 along b, with a root mean square of 2.35. On their own k-mesh, these sums have 0.13 states per eV and atom at the Fermi level.", "The resistivity times λ is 22.0 × 10⁻¹⁶ Ω m² along a, 64.1 along c and 109 along b, with a harmonic mean of 42.8.", "The remaining notes are on the crystal's structure and ground state.", "The magnetic order is undecided, since the lowest states are too close to rank with confidence.", "The crystal comes out as a metal with its U, which suits insulators: a U favours moments, and an order of charges or orbitals that would open a gap can be missed."]}, "run_times": {"this_property": ["r²SCAN+U single point with band energies, 3 runs (24 atoms, 288 k-points, spin-polarised): from 40 s (bands at 62 k-points) to 1.7 min (bands at 320 k-points) on 16 vCPUs (AMD EPYC), summing to 3.3 min.", "BoltzTraP2, band interpolation and Boltzmann transport, 2 runs (24 atoms, 8 bands): 4 s (62 irreducible k-points) and 5 s (144 irreducible k-points) on 4 vCPUs (AMD EPYC).", "Together these used 53 vCPU-minutes."]}}